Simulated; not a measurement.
{"step": "SiBr3CH3* → SiBr3* + CH3*", "face": "W(110)", "about": "Part of a network of reactions for the thermal atomic layer deposition of W on itself. The slab was cut from the crystal at rev-vdW-DF2's lattice (a = 3.172 Å), and is 6.7 Å thick, with its lowest 50% of atoms held. In rev-vdW-DF2's tests of this slab with Cl, CO and an adatom, a finer k-mesh than the energies' moved an energy of adsorption by up to 0.04 eV (2.1%), a wider cell (where the site was the same) by 0.010 eV (0.5%), and more held layers by 0.02 eV (0.8%), where the percentages are of those energies' mean size.", "method": "Plane-wave PAW DFT in our DFT code. rev-vdW-DF2 made the structures and vibrations, from starts that learned potentials proposed, and r²SCAN+rVV10, optB88-vdW and RPBE are single points on those structures. optB88-vdW is close kin to rev-vdW-DF2, so their agreement shows little, and RPBE has no dispersion, so it binds large fragments too weakly. A star marks what is adsorbed. Each fragment is alone in its cell on a clean face, where a film that grows is crowded and rough. Energies are electronic, with no zero-point energy unless they say so. The slab is W64, with its lowest 32 atoms held, in a cell of 1.14 nm² by 25 Å, with a dipole correction. Its k-mesh is 3×3 for structures and 3×3 for energies, which are extrapolated from a Gaussian smearing of 0.2 eV. Each energy had a search for lower electronic states. rev-vdW-DF2's also tested for a magnet, and the other methods have spin only where it found one. Wavenumbers are with the slab held still, so by the reduced mass the stretch of a bond to one of its atoms is too low, by up to about half where that atom is much the lighter. Reactants and products are each at their lowest found, and apart, from runs that aren't among those timed here. For a metal complex that any cycle doses, a whole silane, H2, O2, O3 and N2O, that is only among the forms in which it lands from the gas. Free molecules and solids were relaxed in rev-vdW-DF2 too, in cells and meshes of their own, and each method has one cutoff for them and the slab. Atoms count as bonded within 1.22 times the sum of their covalent radii plus 0.1 Å, and hollows of different stacking aren't told apart.", "search": "The learned potential PET-MAD began 36 scans and 80 guesses with the bonds half made, and refined the lowest. Another learned potential climbed from 32 copies of the lowest tops. DFT tried 3 of the lowest paths, and a lower one may exist. Moves between sites and conformers are taken to be faster than the step. One calculator jumped between all these structures, which is the likely cause of any warning on its trajectory's energy.", "known_errors": ["Against 15 barriers of small molecules on Ru, Rh, Ir and NiAl, derived from measurements (three are those of functionals that match molecular beams, one of them RPBE), the mean absolute error was 0.41 eV (46% of the mean size) in rev-vdW-DF2, 0.50 (55%) in r²SCAN+rVV10, 0.35 (39%) in optB88-vdW and 0.16 (18%) in RPBE. On average rev-vdW-DF2 put the 7 from the gas 0.56 eV (77%) too low, the 5 splittings on the surface 0.29 eV (31%) too low and the 3 recombinations 0.28 eV (22%) too high. In rev-vdW-DF2, 29 differences between them of over 0.2 eV (0.87 on average) were 58% off, and 86% had the right sign. So rev-vdW-DF2 missed our pass mark (0.2 eV and 25%, with differences under 50% off and 85% right in sign). RPBE met it. Trends between faces are barely tested. No measured case had a halogen, a precursor or a large ligand, or was on Mo or a silicide.", "A random 162 steps were searched again on PET-MAD alone, about three times as hard and from another seed. In rev-vdW-DF2 its top was over 0.1 eV lower (about 14% of a typical barrier) in 24, and that much higher in 11. Only 10 of the lower ones were converged saddles that lead to the products, and those were at most 0.5 eV lower.", "As a test of the program alone, VASP made r²SCAN+rVV10 single points on the same structures for 1099 steps of smaller fragments without spin. Its barriers differed from our DFT code's by a mean 0.004 eV (0.6% of their mean size), and by at most 0.03."], "outcome": "On the lowest proposed path DFT couldn't converge this step's saddle, so the barrier is only an estimate, which may be too high or too low. The top is no stationary point: DFT relaxed it with its reacting coordinates held where PET-MAD's path was highest, and with springs on any other bond within the adsorbate that was about to part. ", "reaction_energy_eV": {"rev-vdW-DF2": -1.71, "r²SCAN+rVV10": -1.89, "optB88-vdW": -1.58, "RPBE": -1.55, "range": "0.34 eV, 20% of their mean size (0.31 eV without RPBE)", "signs": "agree"}, "in_rev-vdW-DF2": {"apart": {"SiBr3CH3*": "Br to 1 W (×3)", "SiBr3*": "Si to 1 W; Br to 1 W (×2)", "CH3*": "C to 3 W"}, "at_the_top": {"bonds_to_the_slab_Å": {"Br6–W(s)": [2.77], "Br8–W(s)": [2.79]}, "own_bonds_Å": {"C1–H2": 1.1, "C1–H3": 1.1, "C1–H4": 1.1, "C1–Si5": 1.9, "Si5–Br6": 2.3, "Si5–Br7": 2.23, "Si5–Br8": 2.3}, "bader_charge_e": -0.11, "bader_charges_e": {"C1": -0.73, "H2": 0.05, "H3": 0.05, "H4": 0.03, "Si5": 2.35, "Br6": -0.62, "Br7": -0.64, "Br8": -0.61}, "work_function_eV": {"clean": 5.02, "with_it": 4.22}, "d_band_centre_of_the_bonded_atoms_when_clean_eV": 0.0, "largest_move_of_a_slab_atom_Å": 0.06, "wavenumbers_cm-1": "20 26 31 43 52 61 63 107 111 117 158 188 253 370 422 638 753 766 1211 1352 1372 2872 2985 3042", "structure_Å": "C1 0.00 0.00 3.64; H2 -0.84 0.50 4.13; H3 0.20 -0.97 4.12; H4 -0.26 -0.19 2.58; Si5 1.57 1.06 3.79; Br6 3.30 0.00 2.72; Br7 2.12 1.36 5.92; Br8 1.40 3.14 2.82; W(s) 2.67 0.35 0.04; W(s) 1.77 2.94 0.06"}}, "notes": ["SiBr3CH3* is taken as it lands from the gas, with no full bond from its Si to the slab. A form with one may be much lower, and may be the one in which it lands on another face.", "Past the top further bonds part, to give CH3* + SiBr* + 2 Br*, so the path doesn't end at the equation's products, and any backward rate follows only from detailed balance.", "In RPBE the reactant lies above the free molecule at this structure, so that method's rates here mean little.", "In RPBE the top lies below the reactants or the products, so the barrier is only the rise to the higher of those."], "run_times": ["a search for a fragment's poses with the learned potential PET-MAD (72 atoms): 253 s on 16 vCPUs (AMD EPYC).", "a search for a step's saddles with the learned potential PET-MAD (72 atoms): 2,440 s on 16 vCPUs (AMD EPYC).", "rev-vdW-DF2 search for a saddle and its ends in our DFT code, with the learned potential PET-MAD choosing the steps (72 atoms): 10,188 s on 16 vCPUs (AMD EPYC).", "rev-vdW-DF2 relaxation of a slab in our DFT code (64 atoms): 78 s on 16 vCPUs (Intel Xeon).", "rev-vdW-DF2 single point on a slab in our DFT code, with a search for lower electronic states, 3 runs (64 to 72 atoms): 122 to 322 s each on 16 vCPUs (AMD EPYC, Intel Xeon).", "r²SCAN+rVV10 single point on a slab in our DFT code, with a search for lower electronic states, 2 runs (64 to 72 atoms): 151 to 605 s each on 16 vCPUs (AMD EPYC, Intel Xeon).", "optB88-vdW single point on a slab in our DFT code, with a search for lower electronic states, 2 runs (64 to 72 atoms): 45 to 79 s each on 16 vCPUs (AMD EPYC).", "RPBE single point on a slab in our DFT code, with a search for lower electronic states, 2 runs (64 to 72 atoms): 29 to 57 s each on 16 vCPUs (AMD EPYC).", "searches for saddles and their ends with a learned potential, and not DFT (72 atoms): 19 s on one shared H100.", "rev-vdW-DF2 force constants of an adsorbate by finite differences in our DFT code, 2 runs (72 atoms): 813 to 3,317 s each on 16 vCPUs (AMD EPYC, Intel Xeon)."]}